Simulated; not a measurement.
{"formula": "ErCuAs2", "space_group": "P4/nmm", "property": "relaxed structure and formation energy", "method": {"name": "r²SCAN", "program": "our DFT code", "known_error": "On compounds of trivalent lanthanides with 4f in the core in our tests, it missed measured volumes by 1.5% and five formation enthalpies by 0.1 eV per atom on average. Its competing phases and elements may have used one too. Put on one zero, their energies agreed within 0.13 meV per atom in nine of ten, but about one magnetic run in fifty ended in another state."}, "notes": ["A learned potential took the relaxation's first steps, and DFT finished it. No distortion of lower symmetry was looked for, except any that an order of spins or orbitals brings, so the crystal may be unstable against one.", "The hull is built from a list of measured and predicted phases of these elements, in the same method. Most of those were relaxed by a learned potential and then loosely by DFT, which in a few left the potential's cell as it was.", "The states at the Fermi level are averaged over about 0.1 eV.", "A label such as As1 counts that element's sites, in the structure's order.", "Our list of phases has no other structure of this formula, so none was compared.", "Er is calculated as trivalent, with its 4f electrons held in the core, so their moment and levels are left out. Its PAW file is pslibrary's, regenerated with an added f projector that was set by agreement with VASP.", "Holding 4f in the core leaves false steps in formation energy from one lanthanide to the next. The energy above the hull mostly cancels these steps. A frozen 4f shell overstates the lanthanides' contraction. In our r²SCAN tests against measured cells, insulators' volumes were typically 2% too large with Pr or Nd and 1 to 2% too small with Dy to Tm, against 0.5% too large with Y, La or Lu."], "values": {"formation_energy_eV_per_atom": -0.923, "energy_above_hull_meV_per_atom": 0, "band_gap_eV": 0.0, "states_at_fermi_level_per_eV_per_atom": 0.19, "unenhanced_sommerfeld_coefficient_mJ_per_K2_per_mol_of_atoms": 0.45, "density_g_per_cm3": 8.66, "volume_Å3_per_atom": 18.24, "magnetic_order_without_4f_moments": "none", "dimensions_of_bonding": 3, "is_polar": false, "nearest_neighbours_Å": {"Cu–As": 2.49, "As–As": 2.73, "Er–As": 2.91}, "neighbours": {"Er": "8 As (4 at 2.91 and 4 at 3.01 Å) and 4 Cu at 3.23 Å", "Cu": "4 As at 2.49 Å, 4 Cu at 2.73 Å and 4 Er at 3.23 Å [CuAs₄ tetrahedron, angles 102 to 114°]", "As1": "4 As at 2.73 Å and 4 Er at 3.01 Å", "As2": "4 Cu at 2.49 Å and 4 Er at 2.91 Å"}, "shortest_distances_of_other_pairs_Å": {"Er–Er": 3.86}, "lowest_mixture_of_other_formulas": [{"formula": "ErAs", "space_group": "Fm-3m", "share_of_atoms": 0.5, "formation_energy_eV_per_atom": -1.799, "structure_is_from": "the Materials Project"}, {"formula": "CuAs10", "space_group": "P-1", "share_of_atoms": 0.275, "formation_energy_eV_per_atom": -0.011, "structure_is_by_analogy": true}, {"formula": "Cu", "share_of_atoms": 0.225}], "energy_above_that_mixture_meV_per_atom": -20}, "measured": ["Measured at an unlisted temperature: a = 3.865 Å and c = 9.802 Å (Zeitschrift für Kristallographie - New Crystal Structures 217, 455, 2002; COD 8100827). The relaxed volume is 0.4% smaller. In the measured cell, the relaxed fractional coordinates put every atom within 0.03 Å of its measured place.", "Measured: volume 18.30 Å³/atom (293 K, diffraction)."], "structure": {"origin_choice": 2, "cell": {"a": 3.857, "c": 9.806}, "sites": [["Er", "2c", 0.25, 0.25, 0.2647], ["Cu", "2a", 0.75, 0.25, 0], ["As", "2b", 0.75, 0.25, 0.5], ["As", "2c", 0.25, 0.25, 0.8394]], "relaxed_in": "r²SCAN", "before_relaxation": {"source": "a measured one from the Crystallography Open Database", "space_group": "P4/nmm", "origin_choice": 2, "cell": {"a": 3.865, "c": 9.802}, "sites": [["Er", "2c", 0.25, 0.25, 0.2633], ["Cu", "2a", 0.75, 0.25, 0], ["As", "2b", 0.75, 0.25, 0.5], ["As", "2c", 0.25, 0.25, 0.8368]]}}, "notes_on_the_results": {"notes": ["The formation energy is relative to hcp Er (taken without spin, though weak 5d moments would lower it by about 20 meV per atom), fcc Cu and black As (not its usual form).", "The relaxed crystal is itself among the listed phases, one from the Materials Project, and the Materials Project or the COD lists a sample in its space group.", "No lower state came from starting with parallel spins.", "Its electrons could fill whole bands, but these overlap the next by at least 0.87 eV."]}, "run_times": {"relaxation_and_ground_state": ["Our DFT code, r²SCAN single point, 5 runs (8 atoms): from 11 s (72 k-points, spin-polarised) to 21 s (588 k-points) on 4 vCPUs (AMD EPYC), summing to 76 s.", "Our DFT code, r²SCAN relaxation (8 atoms, 256 k-points, 5 steps): 21 s on 4 vCPUs (AMD EPYC).", "Our DFT code, r²SCAN single point with band energies (8 atoms, 294 k-points, bands at 160 k-points): 18 s on 4 vCPUs (AMD EPYC).", "Together these used 7.7 vCPU-minutes."]}}